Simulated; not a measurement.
{"formula": "C9H13FN6O3", "space_group": "P-1", "property": "Bader charges", "method": {"name": "r²SCAN+rVV10, with Bader's analysis of the density", "program": "our DFT code", "known_error": "In our tests on over 100 crystals, our DFT code's and VASP's mean charges of an element differed by 0.01 e in the median, and by about 0.3 e at most, in perchlorates, where our DFT code's match a calculation with all the electrons."}, "notes": ["Sites are numbered by element in the order of the structure's list, and are given only where an element's atoms differ by 0.05 e or more.", "A Bader charge is not an oxidation state: in a salt it's usually smaller, and in an alloy it also counts how the atoms share the space.", "Our own script averages the atoms' charges, and gives any maximum of the density on a bond between two like atoms of a non-metal or metalloid to those atoms.", "The remaining notes are on the crystal's structure and ground state.", "In a crystal of molecules, the gap in r²SCAN+rVV10 was typically 35 to 45% narrower than by G₀W₀ in our tests."], "values": {"mean_charges_e": {"C": 0.87, "H": 0.36, "O": -1.27, "N": -1.34, "F": -0.68}, "charges_of_unlike_sites_e": {"C1": 0.56, "C2": -0.01, "C3": 1.36, "C4": 1.73, "C5": 0.51, "C6": 0.52, "C7": 1.23, "C8": 1.94, "C9": -0.01, "H1": 0.54, "H2": 0.07, "H3": 0.51, "H4": 0.62, "H5": 0.52, "H6": 0.06, "H7": 0.17, "H8": 0.52, "H9": 0.5, "H10": 0.62, "H11": 0.52, "H12": 0.02, "H13": 0.04, "N1": -1.35, "N2": -1.31, "N3": -1.36, "N4": -1.34, "N5": -1.35, "N6": -1.32}, "mean_basin_volumes_Å3": {"C": 7.5, "H": 3.9, "O": 17.5, "N": 14.8, "F": 15.7}}, "structure": {"cell": {"a": 5.032, "b": 9.042, "c": 12.291, "alpha": 95.82, "beta": 94.97, "gamma": 94.61}, "sites": [["C", "2i", 0.0657, 0.0434, 0.2763], ["C", "2i", 0.0671, 0.4011, 0.6124], ["C", "2i", 0.1553, 0.6947, 0.368], ["C", "2i", 0.1531, 0.5437, 0.1946], ["C", "2i", 0.1593, 0.5198, 0.6891], ["C", "2i", 0.1773, 0.0142, 0.1814], ["C", "2i", 0.1727, 0.0412, 0.704], ["C", "2i", 0.1795, 0.1751, 0.8766], ["C", "2i", 0.3852, 0.6271, 0.6686], ["H", "2i", 0.1359, 0.8752, 0.0327], ["H", "2i", 0.1581, 0.3797, 0.5365], ["H", "2i", 0.2096, 0.4324, 0.0472], ["H", "2i", 0.2016, 0.7213, 0.8751], ["H", "2i", 0.2066, 0.9333, 0.5515], ["H", "2i", 0.3086, 0.7304, 0.6455], ["H", "2i", 0.3615, 0.0724, 0.162], ["H", "2i", 0.42, 0.7289, 0.25], ["H", "2i", 0.429, 0.5936, 0.088], ["H", "2i", 0.4492, 0.7731, 0.9596], ["H", "2i", 0.449, 0.0829, 0.5976], ["H", "2i", 0.4947, 0.5826, 0.6018], ["H", "2i", 0.4776, 0.3434, 0.2574], ["O", "2i", 0.2641, 0.8042, 0.4308], ["O", "2i", 0.2862, 0.2738, 0.9508], ["O", "2i", 0.2979, 0.8106, 0.9186], ["N", "2i", 0.0531, 0.9049, 0.1055], ["N", "2i", 0.0516, 0.5492, 0.7857], ["N", "2i", 0.2565, 0.6609, 0.2682], ["N", "2i", 0.2661, 0.5251, 0.1007], ["N", "2i", 0.2812, 0.017, 0.6106], ["N", "2i", 0.2883, 0.1481, 0.7814], ["F", "2i", 0.1757, 0.1488, 0.3561]], "relaxed_in": "r²SCAN+rVV10", "starting_structure": "a measured one from the Crystallography Open Database"}, "ground_state": {"method": "r²SCAN+rVV10", "program": "our DFT code", "energy_above_hull_meV_per_atom": 142, "magnetic_order": "none"}, "notes_on_the_results": {"notes": ["The remaining notes are on the crystal's structure and ground state.", "Its volume ends 6% smaller than in the measured structure from which it began. The calculation leaves out thermal and zero-point expansion."]}, "run_times": {"this_property": ["Our DFT code, r²SCAN+rVV10 single point with Bader charges (64 atoms, 84 k-points): 23 s on 16 vCPUs (AMD EPYC)."]}}